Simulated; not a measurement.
{"formula": "Sr2Ag2NpS5", "space_group": "C2/m", "property": "relaxed structure and formation energy", "method": {"name": "r²SCAN", "program": "dft", "known_error": "On compounds of Pa to Cm in our tests, with or without rVV10, it missed over 50 measured formation enthalpies by 0.07 to 0.08 eV per atom and 147 volumes by 2.2% on average."}, "notes": ["A learned potential took the relaxation's first steps, and DFT finished it. No distortion of lower symmetry was looked for, except any that an order of spins or orbitals brings, so the crystal may be unstable against one.", "The values with spin–orbit coupling rest on a further run, with no atom moved and the spins started along c. All the others leave it out. With Pa to Cm we haven't tested the coupling's effect on the formation energy against measurement, and it can differ much between functionals and between programs.", "The hull is built from a list of measured and predicted phases of these elements, in the same method. Most of those were relaxed by a learned potential and then loosely by DFT, which in a few left the potential's cell as it was.", "In our tests the cohesive energies of 22 transition metals missed by 0.4 eV per atom on average, and a compound carries its elements' errors in proportion.", "In our tests the cohesive energies of Th to Cm missed by up to 1 eV per atom.", "A label such as S1 counts that element's sites, in the structure's order.", "Our list of phases has no other structure of this formula, so none was compared.", "A partly filled 5f shell has several states in r²SCAN, and a calculation can end in one that is up to 0.1 eV per atom above the lowest, with another gap and another ranking of the magnetic orders.", "The moments on neptunium are the spins alone, without the orbital moment, which opposes the spin and is usually as large or larger. The real moments on neptunium, and their order, may be quite different, or they may vanish.", "Neptunium has no stable isotope, so this crystal is radioactive.", "r²SCAN can choose the wrong magnetic order, or give one to a crystal that really has none."], "caution": "Some of these results are doubtful; see the notes after them.", "structure": {"cell": {"a": 13.59, "b": 4.064, "c": 9.982, "beta": 120.72}, "sites": [["Ag", "4i", 0.407, 0, 0.6629], ["Sr", "4i", 0.1616, 0, 0.7298], ["Np", "2a", 0, 0, 0], ["S", "2d", 0, 0.5, 0.5], ["S", "4i", 0.1808, 0, 0.2871], ["S", "4i", 0.3901, 0, 0.063]], "relaxed_in": "r²SCAN", "before_relaxation": {"source": "a calculated one, made by putting other elements into a structure from the Materials Project or the Crystallography Open Database and relaxing it with the learned potential PET-OMat", "space_group": "C2/m", "cell": {"a": 13.58, "b": 4.052, "c": 10.041, "beta": 119.77}, "sites": [["Ag", "4i", 0.4143, 0, 0.6722], ["Sr", "4i", 0.162, 0, 0.7281], ["Np", "2a", 0, 0, 0], ["S", "2d", 0, 0.5, 0.5], ["S", "4i", 0.1778, 0, 0.2815], ["S", "4i", 0.3897, 0, 0.0623]]}}, "values": {"formation_energy_eV_per_atom": -1.611, "energy_above_hull_meV_per_atom": 0, "cohesive_energy_eV_per_atom": 4.46, "band_gap_eV": 0.96, "gap_is_direct": false, "least_direct_gap_eV": 1.16, "density_g_per_cm3": 5.52, "volume_Å3_per_atom": 23.7, "magnetic_order": "antiferromagnetic", "kind_of_order_is_decided_in_this_method": false, "net_moment_μB_per_formula_unit": 0.0, "formation_energy_with_spin_orbit_eV_per_atom": -1.605, "band_gap_with_spin_orbit_eV": 0.89, "dimensions_of_bonding": 3, "is_polar": false, "nearest_neighbours_Å": {"Ag–S": 2.52, "Np–S": 2.66, "Sr–S": 3.01}, "neighbours": {"Ag": "4 S (1 at 2.52, 2 at 2.53 and 1 at 2.72 Å) [AgS₄, with angles of 94, 98, 107 and 125°]", "Sr": "7 S at 3.01 to 3.22 Å", "Np": "6 S (2 at 2.66 and 4 at 2.78 Å) [NpS₆ octahedron, angles 86 to 94°]", "S1": "2 Ag at 2.52 Å (180° apart) and 4 Sr at 3.01 Å", "S2": "2 Ag at 2.53 Å, 1 Np at 2.66 Å and 2 Sr at 3.02 Å", "S3": "1 Ag at 2.72 Å, 2 Np at 2.78 Å and 3 Sr (1 at 3.19 and 2 at 3.22 Å)"}, "shortest_distances_of_other_pairs_Å": {"Ag–Np": 3.56, "Ag–Sr": 3.72}, "lowest_mixture_of_other_formulas": [{"formula": "SrNp2S5", "space_group": "P2_1/c", "share_of_atoms": 0.4, "formation_energy_eV_per_atom": -2.049, "structure_is_by_analogy": true}, {"formula": "Ag2S", "space_group": "Cmcm", "share_of_atoms": 0.3, "formation_energy_eV_per_atom": -0.125, "structure_is_from": "the Materials Project"}, {"formula": "SrS", "space_group": "Fm-3m", "share_of_atoms": 0.3, "formation_energy_eV_per_atom": -2.464, "structure_is_from": "the Materials Project"}], "energy_above_that_mixture_meV_per_atom": -15}, "notes_on_the_results": {"notes": ["Through its 4 S, Ag shares edges with 3 Sr and 2 Np, and corners with 3 Ag (Ag–S–Ag 107 to 180°) and 5 Sr. Through its 7 S, Sr shares faces with 2 Sr, edges with 3 Ag, 3 Sr and 3 Np, and corners with 5 Ag, 2 Sr and 2 Np. Through its 6 S, Np shares edges with 4 Ag, 6 Sr and 2 Np, and corners with 4 Sr.", "The formation energy is relative to fcc Ag, fcc Sr (ferromagnetic in r²SCAN, unlike the real metal; the moments lower that metal by about 8 meV per Sr atom), α-Np and orthorhombic S₈.", "The relaxed crystal is itself among the listed phases, one built by analogy with a form of Sr₂Cu₂US₅.", "The magnetic order is undecided, since the lowest states are too close to rank with confidence.", "The gap depends on the order: in r²SCAN and on the same k-points, another state, with a net moment of 3.0 μB per formula unit, has a gap that is 0.08 eV narrower.", "Its gap is called direct or indirect in the zone of the magnetic cell, which is twice as large as the crystal's primitive cell and folds its bands. r²SCAN puts the filled 5f levels of neptunium too high and the empty ones too low, so the real gap may be much wider than r²SCAN's."]}, "run_times": {"relaxation_and_ground_state": ["r²SCAN single point, 3 runs (10 atoms): from 32 s (108 k-points, light settings) to 94 s (108 k-points, spin-polarised, light settings) on 4 vCPUs (Intel Xeon), summing to 3.5 min.", "r²SCAN single point, 11 runs (spin-polarised): from 14 s (10 atoms, 120 k-points, light settings) to 84 s (20 atoms, 96 k-points) on 16 vCPUs, summing to 8.4 min.", "r²SCAN relaxation, 4 runs (spin-polarised): from 2.1 min (10 atoms, 108 k-points, 9 steps) to 3.6 min (10 atoms, 192 k-points, 5 steps) on 16 vCPUs (Intel Xeon), summing to 12 min.", "r²SCAN single point with band energies, 3 runs (20 atoms, spin-polarised): from 30 s (36 k-points, bands at 10 k-points) to 65 s (96 k-points, bands at 108 k-points) on 16 vCPUs (AMD EPYC), summing to 2.4 min.", "r²SCAN+SOC single point with band energies (20 atoms, 36 k-points, bands at 10 k-points): 7.5 min on 16 vCPUs (Intel Xeon).", "Together these used 8.3 vCPU-hours."]}}